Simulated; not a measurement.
{"material": "amorphous SiO₂/largely crystalline HfO₂ with an oxide layer of C, at 10.9×10¹⁴ cations/cm²", "family": "thinner and thicker dipole layers between amorphous silica and largely crystalline hafnia", "design": {"dopant": "C", "codopant": null, "share": 50, "cations": 12}, "added_cations_1e14_per_cm2": {"C": 10.88}, "method": "Learned potentials made this structure. NEP89 quenched the two films, and PET-MAD relaxed them, and then, with every mass set to 25 u, melted the middle of the stack at 5000 K, held it at 3200 K for 4.5 ps, cooled it to 1400 K in 9 ps and then to 100 K, and relaxed it. r²SCAN at 500 eV (PAW, Γ point, dipole correction) then relaxed it for up to 12 steps, towards 0.12 eV/Å. Atoms tagged 0 stayed where the potentials put them, and those tagged 2 moved as one body. The undoped stacks' and crystalline oxides' values were calculated beforehand in the DFT code, with the same PAW files. A threshold shift is the vacuum step of a blank, which is the same stack with a layer of HfO₂, less this stack's. In trials with C alone, at eight cations a cell, no chain of bonds joined the silica to the hafnia in 12 of 16 cells. The shift of such a cell is that of two separate faces with the oxide between them, and not of a bonded gate stack. About half of the carbon was free CO₂. The blank's layer has as many cations as this one. What HSE06 adds to the blank is taken from a blank with eight. No cell was tested for whether bonds still join the silica to the hafnia.", "check_against_measurements": "At this dose the method failed its check. With La, Al and Y, mean shifts from the blank were 0.37 V off, where predicting no shift gives 0.29, though the three came out in the measured order. From the stack with no layer, which wasn't the check's zero, they were 0.20 V off. The measured values were interpolated or scaled from other doses, and the other elements and quantities are unchecked at this one. No measured shift was compared for C.", "limits": "There is no silicon channel, gate metal or fixed charge, and the layer was put at the interface by hand. The potentials have no explicit long-range electrostatics. PET-MAD's energies favour large dipoles more than r²SCAN's do, so it probably exaggerates differences between layers. The slab's free faces can set its gap. The melt's height is fixed by an assumed volume for each oxide, which the added thickness mostly repeats.", "note": "This is one small glass. Its step scatters from glass to glass by 0.6 to 1.2 V, depending on the layer, so only the mean of many is a prediction. A state's shares are as the DFT code divides it among the atoms, and another division would give other shares.", "zero_of_the_shifts": "The blank only adds HfO₂ to HfO₂, which should shift nothing, yet its vacuum step lies 0.41 ± 0.05 V from that of the stack with no layer, for an unknown cause. So the zero of these shifts is unsure by about that much, and those from the blank were mostly more negative than the measured ones.", "r2SCAN": {"vacuum_step_hafnia_less_silica_eV": 0.718, "slab_gap_eV": 3.252, "highest_filled_state_shares": {"Si": 0.0, "O": 0.94, "Hf": 0.06, "C": 0.0}, "lowest_empty_state_shares": {"Si": 0.28, "O": 0.7, "Hf": 0.0, "C": 0.02}, "threshold_shift_V": -2.171, "largest_force_left_eV_per_angstrom": 0.737, "dopants": {"C": {"effective_coordination_number": 1.92, "oxygen_bond_angstrom": 1.159, "share_of_its_oxygens_on_Si": 0.0, "share_of_its_oxygens_on_Hf": 0.17}}, "Si_O_Si_bridges": 48, "oxygens_on_one_Si": 0, "O_O_bonds": 1}, "structure_from_the_learned_potentials": {"cell_angstrom": [10.5, 10.5, 32.0], "elements": "Si O Si O O O O O O Si O O Si O O O Si O O O Si O O O Si O O O O O Si O Si Si Si Si Si Si O O O O O Si Si O O O Si O O Si O Si Si O O Si O Si O O O O Si O O O O O Si O O O O Hf O O O O Hf O O Hf O Hf Hf O O O O O Hf O Hf O Hf O Hf Hf Hf O Hf O Hf O Hf O Hf O O Hf O O Hf O Hf O O O O O O Hf Hf Hf Hf O O O O Hf O O O O O O O O O Hf O O O C O O O C O C C C O C O O O O C O O O O C O C O O C C O O O O O O O C", "tags": "110101100111101110000000111110101111000111001001001010011001101110010001122221121222121211112112111212122211222112112211121112211222222211112212111111111111111111111111111111111111", "positions_angstrom": [[8.832, 4.18, 12.057], [8.457, 2.728, 12.753], [9.562, 9.841, 6.386], [10.205, 7.741, 11.702], [8.583, 8.67, 5.778], [10.326, 3.91, 11.517], [0.85, 5.431, 14.548], [3.155, 3.699, 7.941], [9.185, 4.072, 5.682], [3.478, 5.639, 11.335], [2.442, 0.358, 9.848], [0.342, 10.28, 11.319], [7.893, 8.282, 9.522], [2.905, 9.26, 7.674], [3.976, 8.772, 10.086], [5.669, 3.438, 9.646], [2.698, 9.344, 9.262], [1.441, 1.63, 7.377], [7.373, 2.01, 5.861], [2.531, 6.176, 7.391], [7.741, 3.559, 6.312], [5.068, 5.57, 7.671], [2.299, 7.861, 5.451], [6.284, 1.317, 8.132], [1.846, 0.41, 11.381], [1.37, 3.052, 9.681], [9.361, 8.983, 9.51], [4.949, 5.047, 11.711], [7.256, 0.29, 12.467], [8.574, 0.166, 7.403], [6.783, 9.298, 12.005], [7.752, 3.458, 7.968], [3.833, 8.658, 11.713], [6.884, 2.538, 9.02], [5.969, 3.942, 11.166], [7.365, 1.804, 11.923], [7.122, 0.737, 6.876], [2.515, 6.272, 5.774], [0.587, 4.054, 7.397], [2.779, 9.824, 12.211], [5.946, 2.61, 12.12], [3.427, 5.741, 9.736], [2.121, 0.061, 5.473], [1.067, 1.28, 5.808], [8.727, 7.083, 11.934], [4.037, 5.784, 5.297], [10.129, 0.573, 5.474], [1.414, 8.452, 9.748], [3.575, 5.255, 8.226], [0.416, 9.106, 6.898], [7.528, 4.424, 11.094], [7.108, 8.424, 6.477], [8.874, 5.677, 12.744], [5.492, 5.781, 6.111], [1.964, 9.177, 6.348], [6.893, 9.229, 10.382], [5.256, 8.968, 12.42], [1.657, 3.068, 8.113], [7.347, 8.009, 8.037], [1.328, 3.375, 11.254], [8.09, 6.929, 10.422], [6.373, 9.893, 6.318], [3.339, 7.116, 12.017], [2.338, 4.554, 11.749], [0.078, 8.855, 10.568], [0.985, 2.749, 5.099], [1.237, 5.369, 5.226], [7.684, 1.858, 10.297], [6.233, 7.219, 5.845], [6.572, 4.59, 5.785], [0.334, 4.105, 5.796], [7.775, 8.185, 12.688], [0.567, 2.946, 19.112], [2.354, 8.204, 25.081], [0.591, 3.271, 26.896], [4.103, 7.091, 25.367], [5.848, 5.684, 24.882], [0.617, 1.597, 23.207], [2.377, 1.619, 21.268], [7.607, 0.464, 26.832], [5.847, 0.164, 22.716], [4.099, 3.275, 26.894], [0.597, 0.462, 26.838], [4.097, 1.84, 25.369], [4.088, 1.579, 23.233], [0.603, 7.088, 25.374], [9.349, 5.399, 22.752], [7.595, 3.274, 26.892], [5.812, 1.548, 21.275], [0.63, 9.554, 22.958], [2.388, 4.068, 21.17], [0.517, 8.084, 19.196], [9.345, 4.424, 26.469], [7.604, 9.564, 23.048], [5.843, 5.421, 22.75], [2.341, 0.427, 24.884], [9.354, 0.176, 22.727], [5.849, 6.772, 21.244], [7.597, 2.845, 21.584], [2.345, 4.423, 26.469], [2.343, 0.245, 22.733], [5.847, 2.955, 25.074], [0.523, 8.042, 21.587], [4.095, 5.715, 26.835], [0.593, 1.837, 25.367], [4.109, 8.523, 26.896], [7.615, 8.105, 21.613], [0.577, 6.822, 23.227], [5.848, 4.425, 26.463], [7.602, 8.524, 26.893], [5.853, 8.207, 25.072], [4.21, 8.062, 21.481], [4.093, 4.294, 23.052], [9.346, 5.684, 24.888], [2.367, 5.47, 22.725], [5.844, 4.003, 21.23], [9.356, 9.676, 26.465], [9.356, 8.205, 25.08], [9.375, 1.549, 21.277], [7.252, 0.248, 18.307], [5.437, 5.877, 14.436], [0.608, 8.52, 26.901], [7.596, 6.831, 23.212], [4.106, 2.857, 21.637], [0.6, 2.861, 21.576], [7.598, 1.84, 25.363], [5.856, 9.673, 26.464], [9.354, 6.759, 21.268], [2.33, 6.909, 21.297], [5.85, 0.431, 24.882], [7.594, 5.716, 26.841], [7.603, 7.09, 25.368], [4.1, 0.464, 26.837], [2.344, 2.952, 25.084], [9.351, 0.43, 24.877], [2.339, 5.679, 24.886], [5.945, 9.247, 21.189], [7.883, 5.319, 18.646], [4.108, 6.817, 23.207], [4.048, 9.555, 22.858], [0.597, 5.712, 26.846], [2.354, 9.673, 26.469], [0.621, 4.306, 22.993], [9.345, 2.958, 25.075], [5.942, 3.855, 15.45], [1.988, 10.495, 17.794], [0.397, 2.722, 15.831], [2.058, 9.445, 21.051], [0.021, 8.429, 15.251], [1.798, 5.942, 14.971], [9.338, 4.0, 21.22], [7.774, 6.431, 18.91], [3.376, 2.249, 14.674], [6.588, 7.954, 16.142], [4.727, 4.185, 18.575], [0.606, 7.305, 18.337], [3.178, 9.24, 20.139], [8.822, 1.743, 16.16], [7.591, 2.366, 19.185], [7.293, 7.046, 16.319], [7.419, 1.297, 18.741], [7.663, 7.562, 19.188], [0.665, 6.527, 17.495], [0.598, 0.041, 14.488], [3.576, 1.146, 14.963], [1.328, 3.516, 18.432], [7.595, 1.588, 23.194], [5.686, 4.864, 14.937], [2.069, 4.077, 17.76], [7.595, 4.298, 23.024], [0.312, 9.481, 14.858], [9.856, 2.231, 15.973], [5.884, 8.857, 15.991], [9.308, 9.243, 21.219], [3.176, 3.358, 14.397], [2.537, 0.924, 18.11], [2.744, 6.457, 15.405], [1.758, 1.937, 11.945], [4.207, 6.444, 18.559], [4.465, 5.312, 18.566]]}, "structure_after_r2SCAN": {"cell_angstrom": [10.5, 10.5, 32.0], "elements": "Si O Si O O O O O O Si O O Si O O O Si O O O Si O O O Si O O O O O Si O Si Si Si Si Si Si O O O O O Si Si O O O Si O O Si O Si Si O O Si O Si O O O O Si O O O O O Si O O O O Hf O O O O Hf O O Hf O Hf Hf O O O O O Hf O Hf O Hf O Hf Hf Hf O Hf O Hf O Hf O Hf O O Hf O O Hf O Hf O O O O O O Hf Hf Hf Hf O O O O Hf O O O O O O O O O Hf O O O C O O O C O C C C O C O O O O C O O O O C O C O O C C O O O O O O O C", "tags": "110101100111101110000000111110101111000111001001001010011001101110010001122221121222121211112112111212122211222112112211121112211222222211112212111111111111111111111111111111111111", "positions_angstrom": [[8.805, 4.147, 12.079], [8.413, 2.7, 12.772], [9.562, 9.841, 6.386], [10.204, 7.688, 11.671], [8.583, 8.67, 5.778], [10.28, 3.853, 11.502], [0.918, 5.052, 14.488], [3.155, 3.699, 7.941], [9.185, 4.072, 5.682], [3.444, 5.606, 11.343], [2.426, 0.328, 9.854], [0.332, 10.234, 11.318], [7.883, 8.253, 9.528], [2.905, 9.26, 7.674], [3.959, 8.738, 10.088], [5.663, 3.438, 9.645], [2.689, 9.319, 9.262], [1.441, 1.63, 7.377], [7.373, 2.01, 5.861], [2.531, 6.176, 7.391], [7.741, 3.559, 6.312], [5.068, 5.57, 7.671], [2.299, 7.861, 5.451], [6.284, 1.317, 8.132], [1.83, 0.377, 11.385], [1.358, 3.038, 9.677], [9.348, 8.954, 9.504], [4.905, 5.004, 11.734], [7.239, 0.261, 12.448], [8.574, 0.166, 7.403], [6.77, 9.263, 12.01], [7.752, 3.458, 7.968], [3.818, 8.619, 11.716], [6.879, 2.539, 9.02], [5.934, 3.916, 11.18], [7.34, 1.774, 11.921], [7.122, 0.737, 6.876], [2.515, 6.272, 5.774], [0.587, 4.054, 7.397], [2.762, 9.786, 12.206], [5.911, 2.564, 12.105], [3.421, 5.718, 9.742], [2.121, 0.061, 5.473], [1.067, 1.28, 5.808], [8.724, 7.047, 11.924], [4.037, 5.784, 5.297], [10.129, 0.573, 5.474], [1.402, 8.423, 9.726], [3.575, 5.255, 8.226], [0.416, 9.106, 6.898], [7.487, 4.411, 11.141], [7.108, 8.424, 6.477], [8.87, 5.65, 12.749], [5.492, 5.781, 6.111], [1.964, 9.177, 6.348], [6.88, 9.192, 10.386], [5.244, 8.923, 12.41], [1.657, 3.068, 8.113], [7.347, 8.009, 8.037], [1.293, 3.342, 11.253], [8.076, 6.892, 10.417], [6.373, 9.893, 6.318], [3.311, 7.083, 12.019], [2.294, 4.529, 11.745], [0.069, 8.817, 10.554], [0.985, 2.749, 5.099], [1.237, 5.369, 5.226], [7.676, 1.863, 10.297], [6.233, 7.219, 5.845], [6.572, 4.59, 5.785], [0.334, 4.105, 5.796], [7.782, 8.158, 12.674], [0.607, 2.703, 18.894], [2.383, 8.066, 24.887], [0.62, 3.132, 26.702], [4.132, 6.952, 25.174], [5.877, 5.546, 24.688], [0.641, 1.461, 23.007], [2.402, 1.493, 21.08], [7.636, 0.326, 26.639], [5.878, 0.044, 22.53], [4.128, 3.136, 26.701], [0.626, 0.324, 26.645], [4.125, 1.701, 25.176], [4.125, 1.45, 23.023], [0.632, 6.949, 25.181], [9.376, 5.281, 22.551], [7.623, 3.135, 26.698], [5.864, 1.429, 21.074], [0.662, 9.422, 22.767], [2.406, 3.949, 20.956], [0.538, 7.888, 18.961], [9.374, 4.285, 26.276], [7.637, 9.431, 22.868], [5.87, 5.301, 22.549], [2.37, 0.289, 24.691], [9.385, 0.05, 22.538], [5.876, 6.66, 21.039], [7.635, 2.727, 21.415], [2.373, 4.284, 26.276], [2.371, 0.111, 22.542], [5.875, 2.817, 24.881], [0.561, 7.917, 21.402], [4.124, 5.576, 26.642], [0.621, 1.699, 25.174], [4.138, 8.384, 26.702], [7.647, 7.993, 21.438], [0.601, 6.687, 23.023], [5.876, 4.286, 26.27], [7.631, 8.385, 26.7], [5.882, 8.069, 24.879], [4.239, 7.942, 21.305], [4.12, 4.162, 22.835], [9.374, 5.545, 24.695], [2.392, 5.34, 22.526], [5.879, 3.901, 21.013], [9.384, 9.537, 26.272], [9.385, 8.067, 24.887], [9.394, 1.433, 21.088], [6.763, 0.169, 18.236], [5.729, 6.278, 14.444], [0.636, 8.382, 26.708], [7.625, 6.694, 23.008], [4.134, 2.728, 21.424], [0.628, 2.736, 21.398], [7.627, 1.701, 25.17], [5.884, 9.534, 26.271], [9.384, 6.643, 21.058], [2.355, 6.783, 21.104], [5.879, 0.292, 24.688], [7.622, 5.578, 26.648], [7.631, 6.952, 25.175], [4.128, 0.326, 26.644], [2.373, 2.813, 24.89], [9.38, 0.292, 24.684], [2.368, 5.541, 24.692], [5.977, 9.135, 21.011], [7.662, 5.352, 18.248], [4.137, 6.682, 23.003], [4.075, 9.433, 22.667], [0.626, 5.574, 26.653], [2.383, 9.535, 26.276], [0.648, 4.174, 22.798], [9.374, 2.819, 24.882], [6.385, 4.374, 15.599], [2.208, 10.134, 17.335], [-0.417, 2.725, 15.799], [2.102, 9.319, 20.828], [0.348, 8.231, 14.836], [1.839, 5.625, 14.901], [9.369, 3.887, 21.011], [7.63, 6.436, 18.633], [3.828, 2.247, 14.39], [7.087, 8.621, 15.633], [4.605, 3.046, 18.626], [0.492, 7.033, 18.172], [3.216, 9.07, 19.912], [8.261, 1.282, 15.797], [7.565, 2.232, 18.966], [7.815, 7.834, 16.09], [7.147, 1.185, 18.63], [7.617, 7.55, 18.979], [0.424, 6.191, 17.383], [0.586, 0.027, 14.502], [3.99, 1.099, 14.438], [1.339, 3.235, 18.156], [7.624, 1.453, 23.0], [6.054, 5.329, 15.028], [2.038, 3.752, 17.398], [7.624, 4.168, 22.83], [0.47, 9.378, 14.669], [9.17, 2.008, 15.791], [6.372, 9.408, 15.184], [9.339, 9.129, 21.025], [3.664, 3.399, 14.344], [2.645, 0.632, 17.618], [2.76, 6.199, 15.312], [1.727, 1.905, 11.94], [4.596, 5.36, 18.302], [4.618, 4.211, 18.478]]}, "run_times": ["melt and quench of 2 cells with the learned potential PET-MAD, 64 runs (180 atoms): 2,877 to 6,051 s each on 4 vCPUs (AMD EPYC, Intel Xeon).", "r²SCAN relaxation, 117 runs (180 atoms): 285 to 1,718 s each on 16 vCPUs (AMD EPYC, Intel Xeon).", "HSE06 single point, 3 runs (180 atoms): 545 to 676 s each on 16 vCPUs (AMD EPYC).", "r²SCAN relaxation, 4 runs (180 atoms): 902 to 1,943 s each on 16 vCPUs (AMD EPYC, Intel Xeon)."]}